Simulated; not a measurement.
{"film": "amorphous In–Ga–Zn oxide (In:Ga:Zn = 4:2:3)", "defect": "one H in an oxygen vacancy", "method": "Plane-wave PAW DFT in VASP 6.6.1, with the potentials In_d, Ga_d_GW, Zn, O and H, at 450 eV, in a periodic amorphous cell of about 72 metal atoms, made self-consistent at the one k-point (¼, ¼, ¼). Each run begins with a rough one in PBEsol, which in a charged cell gives a BRMIX warning, as it starts from neutral atoms. Every run is a single point at a structure that r²SCAN relaxed in our DFT code, in a cell that a learned potential had quenched. A defect's structure is a minimum from a search about one site. It needn't be the lowest there, nor its charge the stable one. The cell has one defect for about 100 O, and a uniform background cancels any charge. Its O are matched to the perfect film's by the least movement, which also names any vacant site, and a distance from the defect is from the nearest of that site and its H. r²SCAN and LAK are meta-GGAs, and HSE06 is a screened hybrid. A shift is a core electron's binding energy, as XPS sees it, less its element's mean in the perfect cell. An initial-state shift has no hole, and is that of the depth of r²SCAN's 1s level, for the metals too. A shift with the hole comes from the cost in total energy of taking an electron from one atom's O 1s, In 3d, Ga 2p or Zn 2p shell and out of the cell, while the valence electrons relax, without spin, and the atoms and the other core electrons are held. That cost less the 1s level's depth is set against its mean over eight O, or two atoms of that metal, drawn at random from the perfect cell, and the difference is added to the initial-state shift. A defect's cell is aligned with the perfect one on the levels of the half of the atoms that lie furthest from the defect. The atoms described are any hydroxyl's O, the nearest metal to any H on metal and, where electrons are trapped, the nearby metal or pair of metals whose spheres gain most s electrons in r²SCAN. Beside an H, those must also match the metals that hold the electrons in our DFT code. If that leaves no O or no metal, the most changed one is added, which is that within 4 Å whose 1s level the defect moves most, up or down. In, Ga and Zn count as bonded to O within 2.65, 2.35 and 2.5 Å, and to H within 2.45, 2.2 and 2.25, and H to O within 1.3.", "film's_making": "The film is modelled by 6 cubic, periodic and stoichiometric cells of 168 atoms, with no surface and no hydrogen of their own. A learned potential cooled each from a melt, at 10 K/ps from 1,900 to 700 K, at no pressure. 2 more of this film's cells were dropped for beginning to crystallise. r²SCAN relaxed the cells to zero pressure, though a cube keeps a shear stress of about 1 GPa, and aged them: it put a vacancy (neutral, and +2) or a proton at each O, or a hydride beside each metal atom, relaxed, undid that and relaxed again, and kept any form that was over 0.04 eV lower with no O–O or metal–metal bond. A wider search can still find lower ones. A sputtered or ALD film isn't made so, and its structure may differ.", "known_errors": "An initial-state shift can have the wrong sign beside a defect: in our first 450 or so defects, r²SCAN's hole added 0.4 to 1.0 eV at a hydroxyl, and took 0.3 to 1.0 eV from a metal with trapped electrons, 0.2 ± 0.1 from a hydride's metal and 0.1 ± 0.2 from an O beside a vacancy. Beside a charged defect that was alone, with no free carriers, the shifts would be roughly 0.2 eV higher for each positive charge and lower for each negative one, which can be 100% of them, and that isn't added. The few drawn atoms leave the zero of the shifts with a hole unsure by about 0.04 eV, or 8% of a shift of 0.5 eV. In five defects' cells, a cutoff of 600 eV or four k-points moved r²SCAN's shifts by at most 0.01 eV, or 2% of their mean size. Between gases, such shifts were within about 5% of those of PySCF with all electrons, though each metal had only two or three gases. No larger cell was tried, and no second code has repeated a film.", "lab_check": "Against hydroxyls' measured O 1s shifts in eight crystalline hydroxides and oxyhydroxides, r²SCAN's were 14% (0.16 eV) off on average, mostly too small, which passes our bar of 25%. LAK's and HSE06's were 12% off. In amorphous InGaZnO₄, ZnGa₂O₄ and ZnAl₂O₄, seven separations of O 1s from a metal's line, less the same in that metal's own oxide, were 92% (0.23 eV) off in r²SCAN, which misses that bar, though the sources themselves scatter by 0.1 to 0.3 eV. The shifts of metal–metal bonds in GaSe and InSe had the right sign and were 33% too small, but are too few for a test. No shift at a vacancy or a hydride was checked.", "series": "XPS shifts: single H atoms in oxygen vacancies in amorphous In–Ga–Zn oxide (In:Ga:Zn = 4:2:3)", "cell": {"name": "cell 4, site 127", "atoms_with_no_defect": "In32 Ga16 Zn24 O96", "side_Å": 12.96, "film's_density_g/cm³": 6.04}, "charge": "+1", "hydrogen_is": "H on metal", "metals_about_the_vacant_site_in_the_perfect_film": "In3Zn", "atoms_within_4_Å_of_the_defect_or_described_below,_by_their_numbers_in_this_cell,_xyz_in_Å": "the vacant site: -0.17 -0.01 0.00; H 167: 0.00 0.00 0.00; In 4: 1.80 0.67 0.00; In 20: -0.25 -0.81 2.11; Zn 66: -2.31 0.72 -0.03; In 15: 0.47 -2.01 -1.10; O 140: -2.23 -0.95 1.02; O 158: -0.26 -2.59 0.86; O 73: 1.88 -0.54 1.96; O 154: 1.16 1.55 -1.99; O 112: 2.36 -1.35 -0.56; O 104: -1.97 1.57 -1.67; O 141: -0.26 1.34 2.65; O 161: -0.28 -1.19 -2.88; Zn 52: -0.46 2.75 -1.64; O 156: 1.93 2.39 1.06; Ga 32: 0.31 2.81 1.68; Ga 44: -2.20 -2.75 0.33; O 117: -2.78 1.85 1.55; Zn 59: 0.54 0.49 -3.56; O 81: -0.56 3.64 0.24; O 76: -1.53 -3.14 -1.44; Ga 41: 2.99 -1.95 1.24; O 121: 3.81 1.05 -0.58", "atoms": [{"line": "O 1s of atom 140", "is": "the most changed O within 4 Å", "neighbours_(and_how_many_O_each_metal_has)": "Ga at 1.93 Å (5 O), Zn at 1.98 Å (4 O), In at 2.20 Å (6 O), In at 2.26 Å (5 O)", "from_the_defect_Å": 2.48, "in_the_perfect_film": "Ga at 1.89 Å (5 O), Zn at 2.08 Å (5 O), In at 2.10 Å (6 O), In at 2.26 Å (6 O)", "moved_from_there_Å": 0.22, "initial-state_shift_in_r²SCAN_eV": 0.09, "of_which_the_change_from_the_perfect_film_eV": 0.51, "shift_with_the_hole_eV": {"r²SCAN": -0.05, "LAK": -0.05, "HSE06": -0.05}}, {"line": "In 3d of atom 4", "is": "the nearest metal to an H on metal", "neighbours": "O at 2.02, 2.13, 2.17, 2.26 and 2.31 Å; H at 1.92 Å; nearest metal Ga at 3.10 Å", "from_the_defect_Å": 1.92, "in_the_perfect_film": "O at 2.03, 2.11, 2.13, 2.17, 2.30 and 2.33 Å; nearest metal Ga at 3.09 Å", "moved_from_there_Å": 0.04, "initial-state_shift_in_r²SCAN_eV": 0.06, "of_which_the_change_from_the_perfect_film_eV": 0.37, "shift_with_the_hole_eV": {"r²SCAN": -0.03, "LAK": -0.04, "HSE06": -0.04}}], "other_atoms_within_4_Å": {"columns": "the atom (and its neighbours), its distance from the defect in Å, its initial-state shift in r²SCAN, and the change in that from the perfect film, in eV", "rows": ["In 20 (5 O and 1 H, was 6 O) 2.26 0.15 0.47", "Zn 66 (4 O, was 5 O) 2.26 -0.06 0.47", "In 15 (5 O and 1 H, was 6 O) 2.34 0.44 0.41", "O 158 (In2GaZn) 2.72 0.33 0.44", "O 73 (In2Ga2) 2.77 0.40 0.21", "O 154 (In2Zn2) 2.78 0.46 0.11", "O 112 (In3Ga) 2.78 0.37 0.24", "O 104 (InZn2, was InZn3) 2.92 -0.46 0.08", "O 141 (In2Ga2) 2.98 0.04 0.20", "O 161 (InGaZn) 3.12 0.33 0.22", "Zn 52 (4 O) 3.22 0.29 0.00", "O 156 (InGaZn) 3.25 -0.31 0.05", "Ga 32 (4 O) 3.29 0.06 0.06", "Ga 44 (5 O) 3.43 0.45 0.27", "O 117 (InZn2) 3.56 -0.48 0.11", "Zn 59 (4 O) 3.63 0.32 0.03", "O 81 (InGaZn2) 3.68 0.93 0.04", "O 76 (In2Ga2) 3.70 0.95 0.13", "Ga 41 (5 O) 3.78 -0.10 0.10", "O 121 (In4) 3.99 -0.10 0.06"]}, "initial-state_shifts_in_r²SCAN_of_the_cell's_95_O": {"mean_change_from_the_perfect_film_of_the_13_within_4_Å_eV": 0.18, "greatest_eV": {"here": 0.95, "at_the_same_sites_in_the_perfect_film": 0.89}, "number_over_+0.8_eV": {"here": 2, "at_the_same_sites_in_the_perfect_film": 2}}, "rough_addition_to_the_shifts_beside_the_defect_if_it_were_alone,_with_no_background_or_free_carriers,_as_a_point_charge_in_the_film's_calculated_static_permittivity_eV": 0.2, "mean_seconds_for_one_hole_on_16_vCPUs,_with_the_last_two_starting_from_r²SCAN's_orbitals": {"the start in PBEsol": 284, "r²SCAN": 409, "LAK": 618, "HSE06": 3053}, "run_times": ["r²SCAN ground state, with core levels and field gradients, in VASP, 2 runs (168 atoms): 431 to 686 s each on 16 vCPUs (AMD EPYC).", "single points with a core hole in r²SCAN, then LAK, then HSE06, in VASP, 2 runs (168 atoms): 3,523 to 5,210 s each on 16 vCPUs (AMD EPYC).", "LAK ground state, with core levels and field gradients, in VASP (168 atoms): 565 s on 16 vCPUs (AMD EPYC).", "HSE06 ground state, with core levels and field gradients, in VASP (168 atoms): 3,149 s on 16 vCPUs (AMD EPYC)."]}